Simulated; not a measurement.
{"material": "amorphous Al₀.₈La₀.₂O₁.₀₉N₀.₂₇ on GaN", "family": "amorphous insulators on GaN and silicon carbide", "design": {"channel": "GaN", "host": "Al", "guest": "La", "share": 0.2, "nitrogen": 0.2}, "what": "one periodic stack of amorphous Al₀.₈La₀.₂O₁.₀₉N₀.₂₇ and GaN(0001), with two interfaces", "formula": "Al44Ga120La11H18N137O66", "method": "Quenched from the melt with the learned potential PET-MAD, and partly relaxed in r²SCAN with the channel's inner planes held. The barriers use this stack's line-up, HSE06 edges for the channel, and dielectric-dependent PBE0 edges for the vibrating glass. The channel is two mirrored halves, whose backs are capped with hydrogen and face each other across a gap.", "check_against_measurements": {"summary": "Barriers for holes were compared with 18 photoemission values from three groups, mostly of simple oxides on GaN. A change of insulator within one group's values was 0.63 eV off, against 1.03 eV for predicting no change, but among the metal oxides alone it was hardly better than predicting no change. Barriers for electrons failed the same check (1.6 eV off, no better than no change), and oxynitrides, the interface's own dipole and the other properties are unchecked.", "properties": {"barrier for holes": {"bar": "missed, with an error in a change of 0.63 eV, where 0.5 was allowed and predicting no change gives 1.03", "least_change_taken_as_resolved": "0.65 eV"}}, "failed": {"barrier for electrons": "an error in a change of 1.63 eV, against a bar of 0.50 and 1.60 for predicting no change"}}, "known_limit": "Against 12 measured cases on GaN and SiC, ten of this method's conduction edges were within about 0.8 eV, as often high as low. MgO's was about 3 eV too low, and that of an oxide of Al and Ti 1.5 eV too high. So a change in the barrier for electrons between insulators was no better than predicting none.", "caveats": ["By our own rule, a cell is partly crystallised if its cations' strongest Bragg peak is over half a perfect crystal's. Glassy ones have 0.15 to 0.4 of it, and some lie between.", "The hybrid's gaps of these glasses can miss those of real films by about 2 eV either way. Silica's is 9.9 eV against a measured 8.9 (Afanas'ev and Stesmans, 2000), and MgO's barriers on GaN are 2.3 eV for holes and 0.1 for electrons, against a measured 1.2 and 2.8 (Supardan and colleagues, 2019)."], "against_photoemission": "This very pair wasn't compared. In the check's Al₂O₃ on GaN, the insulator's conduction edge over the channel's valence edge is 0.13 eV above the median of 3 series of measurements (whose values span 0.8 eV), and the barrier for holes is within 0.1 eV of the median of 2 series of measurements (whose values span 0.8 eV). Nitrogen moves the valence edge, and this design may miss by another amount.", "quench_ps": 13.8, "partly_crystallised": false, "strongest_bragg_peak_of_the_cations": 0.199, "barriers_ev": {"electrons": 1.66, "holes": 0.48}, "r2scan_gap_at_one_k_point_ev": 1.949, "largest_force_left_ev_angstrom": 0.099, "structure_from_learned_potential": {"lattice_angstrom": [[9.567, 5.524, 0.0], [-9.567, 5.524, 0.0], [0.0, 0.0, 47.352]], "sites_fractional": [["Ga", 0.9975, 0.4998, 0.5923], ["Ga", 0.1691, 0.8296, 0.5905], ["Ga", 0.0096, 0.0054, 0.5907], ["Ga", 0.1672, 0.3416, 0.5925], ["Ga", 0.3381, 0.6705, 0.5922], ["Ga", 0.3377, 0.1716, 0.5909], ["Ga", 0.5003, 0.5006, 0.5916], ["Ga", 0.6719, 0.8304, 0.5949], ["Ga", 0.5095, 0.0018, 0.5915], ["Ga", 0.6719, 0.336, 0.5921], ["Ga", 0.8349, 0.6667, 0.5903], ["Ga", 0.8412, 0.1655, 0.5952], ["N", 0.1684, 0.6643, 0.5781], ["N", 0.3378, 0.0017, 0.58], ["N", 0.1721, 0.1761, 0.5789], ["N", 0.3357, 0.5013, 0.5787], ["N", 0.5074, 0.8336, 0.5786], ["N", 0.5045, 0.3364, 0.5785], ["N", 0.6672, 0.6652, 0.579], ["N", 0.8368, 0.9954, 0.5794], ["N", 0.6753, 0.1707, 0.5796], ["N", 0.835, 0.5018, 0.5782], ["N", 0.0038, 0.8343, 0.578], ["N", 0.9988, 0.3335, 0.5788], ["Ga", 0.1667, 0.6656, 0.5373], ["Ga", 0.3343, 0.0001, 0.5377], ["Ga", 0.1672, 0.1686, 0.5374], ["Ga", 0.3332, 0.4999, 0.5375], ["Ga", 0.5013, 0.8329, 0.5377], ["Ga", 0.5012, 0.3343, 0.5373], ["Ga", 0.6664, 0.6673, 0.5376], ["Ga", 0.8328, 0.9992, 0.5382], ["Ga", 0.6688, 0.1675, 0.5381], ["Ga", 0.8339, 0.4999, 0.5372], ["Ga", 0.0004, 0.8335, 0.537], ["Ga", 0.9991, 0.3327, 0.5379], ["N", 0.0, 0.5, 0.5242], ["N", 0.1667, 0.8333, 0.5242], ["N", 0.0, 0.0, 0.5242], ["N", 0.1667, 0.3333, 0.5242], ["N", 0.3333, 0.6667, 0.5242], ["N", 0.3333, 0.1667, 0.5242], ["N", 0.5, 0.5, 0.5242], ["N", 0.6667, 0.8333, 0.5242], ["N", 0.5, 0.0, 0.5242], ["N", 0.6667, 0.3333, 0.5242], ["N", 0.8333, 0.6667, 0.5242], ["N", 0.8333, 0.1667, 0.5242], ["Ga", 0.0, 0.5, 0.4828], ["Ga", 0.1667, 0.8333, 0.4828], ["Ga", 0.0, 0.0, 0.4828], ["Ga", 0.1667, 0.3333, 0.4828], ["Ga", 0.3333, 0.6667, 0.4828], ["Ga", 0.3333, 0.1667, 0.4828], ["Ga", 0.5, 0.5, 0.4828], ["Ga", 0.6667, 0.8333, 0.4828], ["Ga", 0.5, 0.0, 0.4828], ["Ga", 0.6667, 0.3333, 0.4828], ["Ga", 0.8333, 0.6667, 0.4828], ["Ga", 0.8333, 0.1667, 0.4828], ["N", 0.1667, 0.6667, 0.4693], ["N", 0.3333, 1.0, 0.4693], ["N", 0.1667, 0.1667, 0.4693], ["N", 0.3333, 0.5, 0.4693], ["N", 0.5, 0.8333, 0.4693], ["N", 0.5, 0.3333, 0.4693], ["N", 0.6667, 0.6667, 0.4693], ["N", 0.8333, 1.0, 0.4693], ["N", 0.6667, 0.1667, 0.4693], ["N", 0.8333, 0.5, 0.4693], ["N", 0.0, 0.8333, 0.4693], ["N", 1.0, 0.3333, 0.4693], ["Ga", 0.1667, 0.6667, 0.428], ["Ga", 0.3333, 1.0, 0.428], ["Ga", 0.1667, 0.1667, 0.428], ["Ga", 0.3333, 0.5, 0.428], ["Ga", 0.5, 0.8333, 0.428], ["Ga", 0.5, 0.3333, 0.428], ["Ga", 0.6667, 0.6667, 0.428], ["Ga", 0.8333, 1.0, 0.428], ["Ga", 0.6667, 0.1667, 0.428], ["Ga", 0.8333, 0.5, 0.428], ["Ga", 0.0, 0.8333, 0.428], ["Ga", 1.0, 0.3333, 0.428], ["N", 0.0, 0.5, 0.4145], ["N", 0.1667, 0.8333, 0.4145], ["N", 0.0, 0.0, 0.4145], ["N", 0.1667, 0.3333, 0.4145], ["N", 0.3333, 0.6667, 0.4145], ["N", 0.3333, 0.1667, 0.4145], ["N", 0.5, 0.5, 0.4145], ["N", 0.6667, 0.8333, 0.4145], ["N", 0.5, 0.0, 0.4145], ["N", 0.6667, 0.3333, 0.4145], ["N", 0.8333, 0.6667, 0.4145], ["N", 0.8333, 0.1667, 0.4145], ["Ga", 0.0, 0.5, 0.3731], ["Ga", 0.1667, 0.8333, 0.3731], ["Ga", 0.0, 0.0, 0.3731], ["Ga", 0.1667, 0.3333, 0.3731], ["Ga", 0.3333, 0.6667, 0.3731], ["Ga", 0.3333, 0.1667, 0.3731], ["Ga", 0.5, 0.5, 0.3731], ["Ga", 0.6667, 0.8333, 0.3731], ["Ga", 0.5, 0.0, 0.3731], ["Ga", 0.6667, 0.3333, 0.3731], ["Ga", 0.8333, 0.6667, 0.3731], ["Ga", 0.8333, 0.1667, 0.3731], ["N", 0.1667, 0.6667, 0.3596], ["N", 0.3333, 1.0, 0.3596], ["N", 0.1667, 0.1667, 0.3596], ["N", 0.3333, 0.5, 0.3596], ["N", 0.5, 0.8333, 0.3596], ["N", 0.5, 0.3333, 0.3596], ["N", 0.6667, 0.6667, 0.3596], ["N", 0.8333, 1.0, 0.3596], ["N", 0.6667, 0.1667, 0.3596], ["N", 0.8333, 0.5, 0.3596], ["N", 0.0, 0.8333, 0.3596], ["N", 1.0, 0.3333, 0.3596], ["H", 0.3333, 1.0, 0.3381], ["H", 0.1667, 0.1667, 0.3381], ["H", 0.3333, 0.5, 0.3381], ["H", 0.5, 0.8333, 0.3381], ["H", 0.6667, 0.6667, 0.3381], ["H", 0.6667, 0.1667, 0.3381], ["H", 0.8333, 0.5, 0.3381], ["H", 0.0, 0.8333, 0.3381], ["H", 1.0, 0.3333, 0.3381], ["Ga", 0.999, 0.5005, 0.0026], ["Ga", 0.1666, 0.8371, 0.9988], ["Ga", 0.9975, 0.9995, 0.0025], ["Ga", 0.1665, 0.3338, 0.002], ["Ga", 0.3322, 0.6647, 0.9992], ["Ga", 0.3332, 0.1666, 0.9994], ["Ga", 0.4978, 0.5018, 0.9972], ["Ga", 0.6687, 0.8309, 0.0017], ["Ga", 0.499, 0.999, 0.0024], ["Ga", 0.6675, 0.3361, 0.0014], ["Ga", 0.8305, 0.6651, 0.997], ["Ga", 0.831, 0.1667, 0.0006], ["N", 0.166, 0.6681, 0.0134], ["N", 0.3329, 0.0007, 0.0135], ["N", 0.1668, 0.1671, 0.0144], ["N", 0.3325, 0.4998, 0.0134], ["N", 0.4993, 0.8318, 0.014], ["N", 0.4991, 0.3353, 0.0122], ["N", 0.6654, 0.6633, 0.0139], ["N", 0.8316, 0.0016, 0.0148], ["N", 0.665, 0.1673, 0.0144], ["N", 0.834, 0.5019, 0.0139], ["N", 0.9976, 0.8314, 0.0128], ["N", 0.9986, 0.3333, 0.0141], ["Ga", 0.1675, 0.6676, 0.0547], ["Ga", 0.3327, 1.0, 0.0548], ["Ga", 0.1671, 0.1667, 0.0553], ["Ga", 0.3344, 0.5007, 0.0546], ["Ga", 0.4999, 0.8326, 0.0551], ["Ga", 0.4995, 0.3342, 0.0541], ["Ga", 0.6667, 0.6655, 0.0545], ["Ga", 0.8329, 0.0001, 0.0555], ["Ga", 0.6668, 0.1669, 0.0554], ["Ga", 0.8334, 0.5011, 0.055], ["Ga", 0.9992, 0.8318, 0.0543], ["Ga", 0.9998, 0.3331, 0.0554], ["N", 0.0, 0.5, 0.0684], ["N", 0.1667, 0.8333, 0.0684], ["N", 0.0, 0.0, 0.0684], ["N", 0.1667, 0.3333, 0.0684], ["N", 0.3333, 0.6667, 0.0684], ["N", 0.3333, 0.1667, 0.0684], ["N", 0.5, 0.5, 0.0684], ["N", 0.6667, 0.8333, 0.0684], ["N", 0.5, 0.0, 0.0684], ["N", 0.6667, 0.3333, 0.0684], ["N", 0.8333, 0.6667, 0.0684], ["N", 0.8333, 0.1667, 0.0684], ["Ga", 0.0, 0.5, 0.1097], ["Ga", 0.1667, 0.8333, 0.1097], ["Ga", 0.0, 0.0, 0.1097], ["Ga", 0.1667, 0.3333, 0.1097], ["Ga", 0.3333, 0.6667, 0.1097], ["Ga", 0.3333, 0.1667, 0.1097], ["Ga", 0.5, 0.5, 0.1097], ["Ga", 0.6667, 0.8333, 0.1097], ["Ga", 0.5, 0.0, 0.1097], ["Ga", 0.6667, 0.3333, 0.1097], ["Ga", 0.8333, 0.6667, 0.1097], ["Ga", 0.8333, 0.1667, 0.1097], ["N", 0.1667, 0.6667, 0.1232], ["N", 0.3333, 1.0, 0.1232], ["N", 0.1667, 0.1667, 0.1232], ["N", 0.3333, 0.5, 0.1232], ["N", 0.5, 0.8333, 0.1232], ["N", 0.5, 0.3333, 0.1232], ["N", 0.6667, 0.6667, 0.1232], ["N", 0.8333, 1.0, 0.1232], ["N", 0.6667, 0.1667, 0.1232], ["N", 0.8333, 0.5, 0.1232], ["N", 0.0, 0.8333, 0.1232], ["N", 1.0, 0.3333, 0.1232], ["Ga", 0.1667, 0.6667, 0.1645], ["Ga", 0.3333, 1.0, 0.1645], ["Ga", 0.1667, 0.1667, 0.1645], ["Ga", 0.3333, 0.5, 0.1645], ["Ga", 0.5, 0.8333, 0.1645], ["Ga", 0.5, 0.3333, 0.1645], ["Ga", 0.6667, 0.6667, 0.1645], ["Ga", 0.8333, 1.0, 0.1645], ["Ga", 0.6667, 0.1667, 0.1645], ["Ga", 0.8333, 0.5, 0.1645], ["Ga", 0.0, 0.8333, 0.1645], ["Ga", 1.0, 0.3333, 0.1645], ["N", 0.0, 0.5, 0.1781], ["N", 0.1667, 0.8333, 0.1781], ["N", 0.0, 0.0, 0.1781], ["N", 0.1667, 0.3333, 0.1781], ["N", 0.3333, 0.6667, 0.1781], ["N", 0.3333, 0.1667, 0.1781], ["N", 0.5, 0.5, 0.1781], ["N", 0.6667, 0.8333, 0.1781], ["N", 0.5, 0.0, 0.1781], ["N", 0.6667, 0.3333, 0.1781], ["N", 0.8333, 0.6667, 0.1781], ["N", 0.8333, 0.1667, 0.1781], ["Ga", 0.0, 0.5, 0.2194], ["Ga", 0.1667, 0.8333, 0.2194], ["Ga", 0.0, 0.0, 0.2194], ["Ga", 0.1667, 0.3333, 0.2194], ["Ga", 0.3333, 0.6667, 0.2194], ["Ga", 0.3333, 0.1667, 0.2194], ["Ga", 0.5, 0.5, 0.2194], ["Ga", 0.6667, 0.8333, 0.2194], ["Ga", 0.5, 0.0, 0.2194], ["Ga", 0.6667, 0.3333, 0.2194], ["Ga", 0.8333, 0.6667, 0.2194], ["Ga", 0.8333, 0.1667, 0.2194], ["N", 0.1667, 0.6667, 0.2329], ["N", 0.3333, 1.0, 0.2329], ["N", 0.1667, 0.1667, 0.2329], ["N", 0.3333, 0.5, 0.2329], ["N", 0.5, 0.8333, 0.2329], ["N", 0.5, 0.3333, 0.2329], ["N", 0.6667, 0.6667, 0.2329], ["N", 0.8333, 1.0, 0.2329], ["N", 0.6667, 0.1667, 0.2329], ["N", 0.8333, 0.5, 0.2329], ["N", 0.0, 0.8333, 0.2329], ["N", 1.0, 0.3333, 0.2329], ["H", 0.3333, 1.0, 0.2544], ["H", 0.1667, 0.1667, 0.2544], ["H", 0.3333, 0.5, 0.2544], ["H", 0.5, 0.8333, 0.2544], ["H", 0.6667, 0.6667, 0.2544], ["H", 0.6667, 0.1667, 0.2544], ["H", 0.8333, 0.5, 0.2544], ["H", 0.0, 0.8333, 0.2544], ["H", 1.0, 0.3333, 0.2544], ["Al", 0.1625, 0.67, 0.9494], ["O", 0.2903, 0.1269, 0.8656], ["O", 0.1441, 0.3159, 0.962], ["O", 0.5473, 0.8389, 0.7736], ["La", 0.1961, 0.7113, 0.7368], ["Al", 0.1014, 0.434, 0.7014], ["O", 0.5907, 0.1567, 0.9146], ["O", 0.6995, 0.2335, 0.8585], ["Al", 0.6902, 0.8465, 0.7559], ["O", 0.1363, 0.8967, 0.8863], ["Al", 0.2485, 0.9502, 0.8544], ["O", 0.1376, 0.4126, 0.8419], ["Al", 0.9845, 0.1623, 0.8995], ["O", 0.3346, 0.8993, 0.7805], ["O", 0.3948, 0.8502, 0.7089], ["O", 0.695, 0.3281, 0.9624], ["O", 0.6962, 0.6901, 0.752], ["O", 0.0072, 0.4962, 0.9602], ["O", 0.8382, 0.4245, 0.7759], ["N", 0.8014, 0.6345, 0.958], ["Al", 0.0175, 0.8369, 0.641], ["Al", 0.1574, 0.1618, 0.9511], ["Al", 0.8676, 0.0122, 0.8431], ["Al", 0.6714, 0.3028, 0.8907], ["La", 0.8171, 0.1344, 0.7207], ["O", 0.1476, 0.196, 0.6704], ["O", 0.3375, 0.5632, 0.7646], ["N", 0.819, 0.4575, 0.9066], ["O", 0.9454, 0.6252, 0.7257], ["O", 0.0711, 0.975, 0.7845], ["O", 0.7305, 0.6303, 0.8596], ["N", 0.8313, 0.1706, 0.9595], ["N", 0.4195, 0.965, 0.859], ["N", 0.361, 0.7047, 0.8209], ["N", 0.6595, 0.8089, 0.6373], ["Al", 0.5126, 0.3547, 0.6447], ["N", 0.6748, 0.8347, 0.9613], ["O", 0.1724, 0.8248, 0.9602], ["Al", 0.5856, 0.5345, 0.8811], ["O", 0.9918, 0.0253, 0.9636], ["Al", 0.4194, 0.2822, 0.7965], ["O", 0.602, 0.0823, 0.7462], ["O", 0.6323, 0.9969, 0.6804], ["N", 0.1373, 0.8327, 0.8271], ["O", 0.7639, 0.3356, 0.7145], ["O", 0.2328, 0.3976, 0.7141], ["Al", 0.3089, 0.5475, 0.8474], ["O", 0.1433, 0.3656, 0.632], ["N", 0.0273, 0.1173, 0.8648], ["La", 0.4551, 0.1296, 0.7159], ["O", 0.4953, 0.2518, 0.8278], ["Al", 0.1325, 0.0572, 0.8844], ["O", 0.2849, 0.277, 0.8207], ["O", 0.6869, 0.8731, 0.7199], ["O", 0.4948, 0.5287, 0.9588], ["O", 0.1543, 0.5788, 0.6796], ["O", 0.9715, 0.2932, 0.6827], ["Al", 0.6781, 0.5975, 0.7834], ["O", 0.1371, 0.149, 0.9148], ["O", 0.1777, 0.9156, 0.7368], ["La", 0.9375, 0.8408, 0.7217], ["N", 0.6609, 0.8708, 0.8568], ["Al", 0.9918, 0.8399, 0.8104], ["O", 0.5434, 0.4308, 0.7782], ["N", 0.8287, 0.0028, 0.9106], ["O", 0.3519, 0.6778, 0.8742], ["La", 0.5105, 0.4958, 0.7133], ["O", 0.5993, 0.6687, 0.8066], ["Al", 0.5114, 0.8331, 0.9519], ["Al", 0.2392, 0.766, 0.8075], ["Al", 0.177, 0.2126, 0.7084], ["O", 0.9315, 0.5118, 0.8315], ["Al", 0.9964, 0.3297, 0.9478], ["O", 0.373, 0.151, 0.7719], ["N", 0.8516, 0.1305, 0.6337], ["O", 0.2749, 0.0209, 0.6747], ["Al", 0.1554, 0.5292, 0.6435], ["La", 0.84, 0.2833, 0.8165], ["N", 0.3316, 0.6607, 0.6319], ["Al", 0.2185, 0.1081, 0.6526], ["Al", 0.1187, 0.2491, 0.8342], ["N", 0.3339, 0.6854, 0.9595], ["O", 0.1299, 0.2532, 0.767], ["O", 0.6649, 0.3667, 0.6304], ["O", 0.6166, 0.6684, 0.9088], ["La", 0.3227, 0.5531, 0.9142], ["O", 0.3601, 0.2119, 0.6301], ["O", 0.8527, 0.6954, 0.6297], ["La", 0.9848, 0.6157, 0.8768], ["Al", 0.5264, 0.9922, 0.7773], ["Al", 0.8307, 0.0011, 0.9485], ["O", 0.8428, 0.9968, 0.7636], ["O", 0.0354, 0.3311, 0.9121], ["Al", 0.6826, 0.993, 0.6453], ["Al", 0.7653, 0.7417, 0.6567], ["Al", 0.2311, 0.9881, 0.7705], ["O", 0.5465, 0.356, 0.8825], ["O", 0.0789, 0.0074, 0.6279], ["Al", 0.0013, 0.098, 0.7811], ["O", 0.5333, 0.9925, 0.6297], ["Al", 0.8859, 0.4534, 0.7396], ["Al", 0.543, 0.838, 0.6999], ["O", 0.8714, 0.8663, 0.829], ["O", 0.4976, 0.5043, 0.6334], ["Al", 0.4809, 0.6524, 0.6463], ["O", 0.3013, 0.1525, 0.9615], ["La", 0.3588, 0.9508, 0.9149], ["N", 0.9495, 0.1458, 0.8143], ["N", 0.0479, 0.4435, 0.7373], ["Al", 0.4651, 0.8265, 0.8524], ["O", 0.7094, 0.6142, 0.6833], ["O", 0.5435, 0.3399, 0.6804], ["O", 0.1701, 0.6684, 0.9128], ["O", 0.5147, 0.8485, 0.9145], ["O", 0.5247, 0.0013, 0.962], ["Al", 0.6587, 0.663, 0.9466], ["Al", 0.1859, 0.4132, 0.7524], ["Al", 0.5425, 0.1262, 0.8396], ["O", 0.6035, 0.0847, 0.8084], ["Al", 0.6676, 0.8596, 0.897], ["Al", 0.4058, 0.304, 0.854], ["O", 0.1088, 0.6531, 0.7838], ["Al", 0.448, 0.6755, 0.7913], ["La", 0.8095, 0.4577, 0.6715], ["N", 0.4111, 0.4733, 0.8645], ["O", 0.1497, 0.8075, 0.6301], ["La", 0.3398, 0.8612, 0.6593], ["Al", 0.8083, 0.488, 0.9434], ["Al", 0.6967, 0.7387, 0.8388], ["Al", 0.9399, 0.5712, 0.7972], ["O", 0.8601, 0.6754, 0.7946], ["O", 0.9932, 0.5035, 0.6314], ["O", 0.0114, 0.0805, 0.7182], ["O", 0.3428, 0.2478, 0.7188], ["O", 0.4812, 0.6703, 0.6839], ["Al", 0.0139, 0.2243, 0.6529], ["O", 0.9384, 0.8499, 0.6721], ["Al", 0.6665, 0.1666, 0.9476]]}, "structure_after_r2scan": {"lattice_angstrom": [[9.567, 5.524, 0.0], [-9.567, 5.524, 0.0], [0.0, 0.0, 47.352]], "sites_fractional": [["Ga", 0.9966, 0.5002, 0.5925], ["Ga", 0.168, 0.8298, 0.5909], ["Ga", 0.0086, 0.0058, 0.5911], ["Ga", 0.1668, 0.3428, 0.5927], ["Ga", 0.337, 0.6713, 0.5923], ["Ga", 0.3372, 0.1724, 0.5911], ["Ga", 0.4994, 0.5008, 0.5918], ["Ga", 0.6709, 0.8305, 0.5949], ["Ga", 0.5097, 0.0028, 0.5916], ["Ga", 0.6715, 0.3373, 0.5925], ["Ga", 0.8345, 0.6677, 0.5906], ["Ga", 0.8413, 0.1658, 0.5951], ["N", 0.1674, 0.665, 0.5781], ["N", 0.3374, 0.0023, 0.5801], ["N", 0.1714, 0.1765, 0.579], ["N", 0.3354, 0.5019, 0.5787], ["N", 0.507, 0.8345, 0.5786], ["N", 0.5039, 0.3369, 0.5784], ["N", 0.6665, 0.6653, 0.579], ["N", 0.8363, 0.9954, 0.5792], ["N", 0.6751, 0.1721, 0.5796], ["N", 0.8347, 0.5029, 0.5783], ["N", 0.0035, 0.8354, 0.578], ["N", 0.9988, 0.3344, 0.5787], ["Ga", 0.1666, 0.6657, 0.5375], ["Ga", 0.3342, 0.0001, 0.5379], ["Ga", 0.1671, 0.1687, 0.5376], ["Ga", 0.3332, 0.5, 0.5377], ["Ga", 0.5013, 0.833, 0.5379], ["Ga", 0.5012, 0.3345, 0.5374], ["Ga", 0.6664, 0.6673, 0.5378], ["Ga", 0.8328, 0.999, 0.5382], ["Ga", 0.6689, 0.1679, 0.5383], ["Ga", 0.8338, 0.5002, 0.5374], ["Ga", 0.0004, 0.8337, 0.5372], ["Ga", 0.9991, 0.3329, 0.538], ["N", 0.0, 0.5, 0.5242], ["N", 0.1667, 0.8333, 0.5242], ["N", 0.0, 0.0, 0.5242], ["N", 0.1667, 0.3333, 0.5242], ["N", 0.3333, 0.6667, 0.5242], ["N", 0.3333, 0.1667, 0.5242], ["N", 0.5, 0.5, 0.5242], ["N", 0.6667, 0.8333, 0.5242], ["N", 0.5, 0.0, 0.5242], ["N", 0.6667, 0.3333, 0.5242], ["N", 0.8333, 0.6667, 0.5242], ["N", 0.8333, 0.1667, 0.5242], ["Ga", 0.0, 0.5, 0.4828], ["Ga", 0.1667, 0.8333, 0.4828], ["Ga", 0.0, 0.0, 0.4828], ["Ga", 0.1667, 0.3333, 0.4828], ["Ga", 0.3333, 0.6667, 0.4828], ["Ga", 0.3333, 0.1667, 0.4828], ["Ga", 0.5, 0.5, 0.4828], ["Ga", 0.6667, 0.8333, 0.4828], ["Ga", 0.5, 0.0, 0.4828], ["Ga", 0.6667, 0.3333, 0.4828], ["Ga", 0.8333, 0.6667, 0.4828], ["Ga", 0.8333, 0.1667, 0.4828], ["N", 0.1667, 0.6667, 0.4693], ["N", 0.3333, 1.0, 0.4693], ["N", 0.1667, 0.1667, 0.4693], ["N", 0.3333, 0.5, 0.4693], ["N", 0.5, 0.8333, 0.4693], ["N", 0.5, 0.3333, 0.4693], ["N", 0.6667, 0.6667, 0.4693], ["N", 0.8333, 1.0, 0.4693], ["N", 0.6667, 0.1667, 0.4693], ["N", 0.8333, 0.5, 0.4693], ["N", 0.0, 0.8333, 0.4693], ["N", 1.0, 0.3333, 0.4693], ["Ga", 0.1667, 0.6667, 0.428], ["Ga", 0.3333, 1.0, 0.428], ["Ga", 0.1667, 0.1667, 0.428], ["Ga", 0.3333, 0.5, 0.428], ["Ga", 0.5, 0.8333, 0.428], ["Ga", 0.5, 0.3333, 0.428], ["Ga", 0.6667, 0.6667, 0.428], ["Ga", 0.8333, 1.0, 0.428], ["Ga", 0.6667, 0.1667, 0.428], ["Ga", 0.8333, 0.5, 0.428], ["Ga", 0.0, 0.8333, 0.428], ["Ga", 1.0, 0.3333, 0.428], ["N", 0.0, 0.5, 0.4145], ["N", 0.1667, 0.8333, 0.4145], ["N", 0.0, 0.0, 0.4145], ["N", 0.1667, 0.3333, 0.4145], ["N", 0.3333, 0.6667, 0.4145], ["N", 0.3333, 0.1667, 0.4145], ["N", 0.5, 0.5, 0.4145], ["N", 0.6667, 0.8333, 0.4145], ["N", 0.5, 0.0, 0.4145], ["N", 0.6667, 0.3333, 0.4145], ["N", 0.8333, 0.6667, 0.4145], ["N", 0.8333, 0.1667, 0.4145], ["Ga", 0.0, 0.5, 0.3731], ["Ga", 0.1667, 0.8333, 0.3731], ["Ga", 0.0, 0.0, 0.3731], ["Ga", 0.1667, 0.3333, 0.3731], ["Ga", 0.3333, 0.6667, 0.3731], ["Ga", 0.3333, 0.1667, 0.3731], ["Ga", 0.5, 0.5, 0.3731], ["Ga", 0.6667, 0.8333, 0.3731], ["Ga", 0.5, 0.0, 0.3731], ["Ga", 0.6667, 0.3333, 0.3731], ["Ga", 0.8333, 0.6667, 0.3731], ["Ga", 0.8333, 0.1667, 0.3731], ["N", 0.1667, 0.6667, 0.3596], ["N", 0.3333, 1.0, 0.3596], ["N", 0.1667, 0.1667, 0.3596], ["N", 0.3333, 0.5, 0.3596], ["N", 0.5, 0.8333, 0.3596], ["N", 0.5, 0.3333, 0.3596], ["N", 0.6667, 0.6667, 0.3596], ["N", 0.8333, 1.0, 0.3596], ["N", 0.6667, 0.1667, 0.3596], ["N", 0.8333, 0.5, 0.3596], ["N", 0.0, 0.8333, 0.3596], ["N", 1.0, 0.3333, 0.3596], ["H", 0.3333, 1.0, 0.3381], ["H", 0.1667, 0.1667, 0.3381], ["H", 0.3333, 0.5, 0.3381], ["H", 0.5, 0.8333, 0.3381], ["H", 0.6667, 0.6667, 0.3381], ["H", 0.6667, 0.1667, 0.3381], ["H", 0.8333, 0.5, 0.3381], ["H", 0.0, 0.8333, 0.3381], ["H", 1.0, 0.3333, 0.3381], ["Ga", 0.998, 0.4994, 0.0024], ["Ga", 0.1646, 0.8354, 0.9986], ["Ga", 0.9956, 0.9981, 0.0024], ["Ga", 0.1652, 0.3325, 0.0019], ["Ga", 0.3303, 0.6637, 0.999], ["Ga", 0.3314, 0.1653, 0.9993], ["Ga", 0.4961, 0.5006, 0.9973], ["Ga", 0.6667, 0.8294, 0.0016], ["Ga", 0.4974, 0.9978, 0.0022], ["Ga", 0.6659, 0.3345, 0.0014], ["Ga", 0.8285, 0.6635, 0.997], ["Ga", 0.8294, 0.1655, 0.0004], ["N", 0.1646, 0.667, 0.0135], ["N", 0.3315, 0.9994, 0.0133], ["N", 0.165, 0.1657, 0.0144], ["N", 0.331, 0.4987, 0.0134], ["N", 0.4978, 0.8308, 0.014], ["N", 0.4978, 0.3341, 0.0122], ["N", 0.6639, 0.6622, 0.014], ["N", 0.8301, 0.0004, 0.0148], ["N", 0.6636, 0.166, 0.0143], ["N", 0.8329, 0.5004, 0.0138], ["N", 0.9962, 0.8304, 0.0127], ["N", 0.9973, 0.3321, 0.014], ["Ga", 0.1672, 0.6674, 0.0546], ["Ga", 0.3326, 0.9999, 0.0547], ["Ga", 0.1669, 0.1666, 0.0552], ["Ga", 0.3342, 0.5006, 0.0545], ["Ga", 0.4997, 0.8325, 0.055], ["Ga", 0.4993, 0.3341, 0.054], ["Ga", 0.6665, 0.6654, 0.0545], ["Ga", 0.8327, 0.0, 0.0554], ["Ga", 0.6665, 0.1667, 0.0553], ["Ga", 0.8333, 0.5011, 0.0549], ["Ga", 0.999, 0.8318, 0.0542], ["Ga", 0.9997, 0.3331, 0.0553], ["N", 0.0, 0.5, 0.0684], ["N", 0.1667, 0.8333, 0.0684], ["N", 0.0, 0.0, 0.0684], ["N", 0.1667, 0.3333, 0.0684], ["N", 0.3333, 0.6667, 0.0684], ["N", 0.3333, 0.1667, 0.0684], ["N", 0.5, 0.5, 0.0684], ["N", 0.6667, 0.8333, 0.0684], ["N", 0.5, 0.0, 0.0684], ["N", 0.6667, 0.3333, 0.0684], ["N", 0.8333, 0.6667, 0.0684], ["N", 0.8333, 0.1667, 0.0684], ["Ga", 0.0, 0.5, 0.1097], ["Ga", 0.1667, 0.8333, 0.1097], ["Ga", 0.0, 0.0, 0.1097], ["Ga", 0.1667, 0.3333, 0.1097], ["Ga", 0.3333, 0.6667, 0.1097], ["Ga", 0.3333, 0.1667, 0.1097], ["Ga", 0.5, 0.5, 0.1097], ["Ga", 0.6667, 0.8333, 0.1097], ["Ga", 0.5, 0.0, 0.1097], ["Ga", 0.6667, 0.3333, 0.1097], ["Ga", 0.8333, 0.6667, 0.1097], ["Ga", 0.8333, 0.1667, 0.1097], ["N", 0.1667, 0.6667, 0.1232], ["N", 0.3333, 1.0, 0.1232], ["N", 0.1667, 0.1667, 0.1232], ["N", 0.3333, 0.5, 0.1232], ["N", 0.5, 0.8333, 0.1232], ["N", 0.5, 0.3333, 0.1232], ["N", 0.6667, 0.6667, 0.1232], ["N", 0.8333, 1.0, 0.1232], ["N", 0.6667, 0.1667, 0.1232], ["N", 0.8333, 0.5, 0.1232], ["N", 0.0, 0.8333, 0.1232], ["N", 1.0, 0.3333, 0.1232], ["Ga", 0.1667, 0.6667, 0.1645], ["Ga", 0.3333, 1.0, 0.1645], ["Ga", 0.1667, 0.1667, 0.1645], ["Ga", 0.3333, 0.5, 0.1645], ["Ga", 0.5, 0.8333, 0.1645], ["Ga", 0.5, 0.3333, 0.1645], ["Ga", 0.6667, 0.6667, 0.1645], ["Ga", 0.8333, 1.0, 0.1645], ["Ga", 0.6667, 0.1667, 0.1645], ["Ga", 0.8333, 0.5, 0.1645], ["Ga", 0.0, 0.8333, 0.1645], ["Ga", 1.0, 0.3333, 0.1645], ["N", 0.0, 0.5, 0.1781], ["N", 0.1667, 0.8333, 0.1781], ["N", 0.0, 0.0, 0.1781], ["N", 0.1667, 0.3333, 0.1781], ["N", 0.3333, 0.6667, 0.1781], ["N", 0.3333, 0.1667, 0.1781], ["N", 0.5, 0.5, 0.1781], ["N", 0.6667, 0.8333, 0.1781], ["N", 0.5, 0.0, 0.1781], ["N", 0.6667, 0.3333, 0.1781], ["N", 0.8333, 0.6667, 0.1781], ["N", 0.8333, 0.1667, 0.1781], ["Ga", 0.0, 0.5, 0.2194], ["Ga", 0.1667, 0.8333, 0.2194], ["Ga", 0.0, 0.0, 0.2194], ["Ga", 0.1667, 0.3333, 0.2194], ["Ga", 0.3333, 0.6667, 0.2194], ["Ga", 0.3333, 0.1667, 0.2194], ["Ga", 0.5, 0.5, 0.2194], ["Ga", 0.6667, 0.8333, 0.2194], ["Ga", 0.5, 0.0, 0.2194], ["Ga", 0.6667, 0.3333, 0.2194], ["Ga", 0.8333, 0.6667, 0.2194], ["Ga", 0.8333, 0.1667, 0.2194], ["N", 0.1667, 0.6667, 0.2329], ["N", 0.3333, 1.0, 0.2329], ["N", 0.1667, 0.1667, 0.2329], ["N", 0.3333, 0.5, 0.2329], ["N", 0.5, 0.8333, 0.2329], ["N", 0.5, 0.3333, 0.2329], ["N", 0.6667, 0.6667, 0.2329], ["N", 0.8333, 1.0, 0.2329], ["N", 0.6667, 0.1667, 0.2329], ["N", 0.8333, 0.5, 0.2329], ["N", 0.0, 0.8333, 0.2329], ["N", 1.0, 0.3333, 0.2329], ["H", 0.3333, 1.0, 0.2544], ["H", 0.1667, 0.1667, 0.2544], ["H", 0.3333, 0.5, 0.2544], ["H", 0.5, 0.8333, 0.2544], ["H", 0.6667, 0.6667, 0.2544], ["H", 0.6667, 0.1667, 0.2544], ["H", 0.8333, 0.5, 0.2544], ["H", 0.0, 0.8333, 0.2544], ["H", 1.0, 0.3333, 0.2544], ["Al", 0.1593, 0.6676, 0.9491], ["O", 0.2865, 0.125, 0.8656], ["O", 0.1405, 0.3123, 0.962], ["O", 0.5457, 0.836, 0.774], ["La", 0.1927, 0.7098, 0.7365], ["Al", 0.0971, 0.433, 0.7014], ["O", 0.5867, 0.1544, 0.9146], ["O", 0.6956, 0.2301, 0.8588], ["Al", 0.6858, 0.8415, 0.7559], ["O", 0.1314, 0.8942, 0.8854], ["Al", 0.2458, 0.9505, 0.8536], ["O", 0.1333, 0.409, 0.8405], ["Al", 0.9802, 0.159, 0.8992], ["O", 0.3335, 0.8956, 0.7803], ["O", 0.3936, 0.854, 0.7086], ["O", 0.6913, 0.3248, 0.9624], ["O", 0.6886, 0.6837, 0.7518], ["O", 0.0073, 0.4939, 0.9605], ["O", 0.8349, 0.4229, 0.7762], ["N", 0.7968, 0.6318, 0.9581], ["Al", 0.0177, 0.8383, 0.6418], ["Al", 0.1536, 0.1587, 0.9509], ["Al", 0.8631, 0.0085, 0.8429], ["Al", 0.667, 0.3005, 0.8906], ["La", 0.8156, 0.1322, 0.721], ["O", 0.1492, 0.2008, 0.6702], ["O", 0.3362, 0.5617, 0.7638], ["N", 0.8145, 0.4546, 0.9067], ["O", 0.9392, 0.6207, 0.7246], ["O", 0.0676, 0.9737, 0.7843], ["O", 0.7247, 0.6262, 0.8598], ["N", 0.8286, 0.168, 0.9594], ["N", 0.4149, 0.9615, 0.8586], ["N", 0.3569, 0.7008, 0.8208], ["N", 0.6578, 0.8094, 0.637], ["Al", 0.5121, 0.357, 0.6452], ["N", 0.6711, 0.832, 0.9611], ["O", 0.1661, 0.8203, 0.9602], ["Al", 0.5797, 0.53, 0.8812], ["O", 0.9881, 0.0228, 0.9635], ["Al", 0.4163, 0.2782, 0.7963], ["O", 0.6009, 0.0786, 0.7466], ["O", 0.6337, 0.9972, 0.6804], ["N", 0.1374, 0.8361, 0.8258], ["O", 0.7581, 0.3327, 0.7149], ["O", 0.2289, 0.3977, 0.714], ["Al", 0.3032, 0.5438, 0.847], ["O", 0.1421, 0.3687, 0.6317], ["N", 0.0235, 0.1151, 0.8645], ["La", 0.4572, 0.1333, 0.7171], ["O", 0.4911, 0.2475, 0.8277], ["Al", 0.1284, 0.0552, 0.8841], ["O", 0.2812, 0.2733, 0.8203], ["O", 0.6823, 0.8695, 0.7201], ["O", 0.4922, 0.5261, 0.959], ["O", 0.1516, 0.5795, 0.6799], ["O", 0.9681, 0.2938, 0.6822], ["Al", 0.6742, 0.5932, 0.7834], ["O", 0.1318, 0.1443, 0.9147], ["O", 0.1718, 0.9108, 0.7377], ["La", 0.9359, 0.842, 0.723], ["N", 0.6561, 0.8672, 0.8565], ["Al", 0.9875, 0.8387, 0.8101], ["O", 0.5414, 0.4261, 0.7781], ["N", 0.8239, 0.0002, 0.9104], ["O", 0.3462, 0.6743, 0.8739], ["La", 0.5059, 0.4975, 0.7139], ["O", 0.5954, 0.6641, 0.8066], ["Al", 0.5078, 0.8308, 0.9516], ["Al", 0.2362, 0.763, 0.8073], ["Al", 0.1763, 0.2142, 0.7083], ["O", 0.9281, 0.515, 0.8319], ["Al", 0.994, 0.3276, 0.9476], ["O", 0.3702, 0.1469, 0.7716], ["N", 0.8538, 0.1285, 0.6332], ["O", 0.2698, 0.0193, 0.6746], ["Al", 0.154, 0.5321, 0.6438], ["La", 0.8416, 0.2842, 0.8175], ["N", 0.3303, 0.6629, 0.6318], ["Al", 0.2179, 0.1106, 0.6527], ["Al", 0.1147, 0.2452, 0.8336], ["N", 0.3307, 0.6841, 0.9592], ["O", 0.1237, 0.2512, 0.7666], ["O", 0.6638, 0.3697, 0.6305], ["O", 0.6128, 0.6655, 0.9089], ["La", 0.3167, 0.5483, 0.9133], ["O", 0.36, 0.2135, 0.6302], ["O", 0.8525, 0.7004, 0.6296], ["La", 0.975, 0.621, 0.8769], ["Al", 0.5249, 0.9884, 0.7776], ["Al", 0.827, 0.9981, 0.9483], ["O", 0.8424, 0.9883, 0.7627], ["O", 0.0348, 0.3285, 0.9122], ["Al", 0.6839, 0.9941, 0.6453], ["Al", 0.7638, 0.743, 0.6569], ["Al", 0.2283, 0.9838, 0.7714], ["O", 0.5417, 0.3523, 0.8823], ["O", 0.0783, 0.008, 0.6281], ["Al", 0.9983, 0.095, 0.7808], ["O", 0.5358, 0.9953, 0.6296], ["Al", 0.8817, 0.4514, 0.7399], ["Al", 0.541, 0.8393, 0.7], ["O", 0.8673, 0.862, 0.8295], ["O", 0.495, 0.5048, 0.6332], ["Al", 0.4789, 0.6534, 0.6464], ["O", 0.2979, 0.1515, 0.9615], ["La", 0.3548, 0.9451, 0.9138], ["N", 0.9442, 0.1405, 0.814], ["N", 0.0424, 0.44, 0.7372], ["Al", 0.4604, 0.8225, 0.8521], ["O", 0.7023, 0.6127, 0.6827], ["O", 0.5414, 0.3396, 0.6807], ["O", 0.1662, 0.6685, 0.9126], ["O", 0.5109, 0.8454, 0.9144], ["O", 0.5229, 0.9992, 0.962], ["Al", 0.6547, 0.6605, 0.9466], ["Al", 0.1818, 0.4119, 0.7523], ["Al", 0.5403, 0.1236, 0.8394], ["O", 0.6023, 0.0815, 0.8086], ["Al", 0.6635, 0.8567, 0.8967], ["Al", 0.4011, 0.3013, 0.8536], ["O", 0.1055, 0.6493, 0.7837], ["Al", 0.4446, 0.6716, 0.7911], ["La", 0.8076, 0.4613, 0.673], ["N", 0.4053, 0.4699, 0.8645], ["O", 0.1487, 0.8079, 0.6302], ["La", 0.3416, 0.8658, 0.6596], ["Al", 0.8008, 0.4848, 0.9431], ["Al", 0.6916, 0.7348, 0.8388], ["Al", 0.9368, 0.5702, 0.7972], ["O", 0.8577, 0.6749, 0.7938], ["O", 0.992, 0.505, 0.6314], ["O", 0.0107, 0.0815, 0.7174], ["O", 0.3418, 0.2509, 0.7191], ["O", 0.4772, 0.6722, 0.6838], ["Al", 0.014, 0.2269, 0.6528], ["O", 0.9362, 0.8471, 0.6728], ["Al", 0.6634, 0.1639, 0.9473]]}, "definitions": "The barrier for holes is the channel's valence edge less the insulator's, and that for electrons is the insulator's conduction edge less the channel's. By our own rule, the glass's valence edge passes over one filled level for every 20 anions, which in oxides usually puts it 0.2 to 0.7 eV under the highest, and with nitrogen can put it further. Its conduction edge passes over up to as many empty levels that are spread over fewer than ten atoms.", "run_times": ["r²SCAN and HSE06 on the channel's crystal (4 atoms): 11 s on 16 vCPUs (Intel Xeon).", "melt, quench and vibrations of the glass with PET-MAD, 6 runs (118 atoms): 2,097 to 2,229 s each on 4 vCPUs (AMD EPYC).", "r²SCAN relaxation of the glass in the DFT code, 6 runs (118 atoms): 132 to 334 s each on 16 vCPUs (Intel Xeon).", "levels of the glass in the DFT code, once with HSE06 and twice with dielectric-dependent PBE0, 6 runs (118 atoms): 230 to 458 s each on 16 vCPUs (AMD EPYC, Intel Xeon).", "melt and quench of the insulator on the channel with PET-MAD, 10 runs (306 atoms): 1,052 to 4,009 s each on 16 vCPUs (AMD EPYC, Intel Xeon).", "r²SCAN relaxation of the stack in the DFT code, 10 runs (396 atoms): 361 to 1,203 s each on 16 vCPUs (AMD EPYC, Intel Xeon)."]}